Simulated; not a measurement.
{"formula": "NaTaN2", "space_group": "R-3m", "property": "phonon spectrum", "method": {"name": "harmonic phonons by finite displacements in r²SCAN", "program": "Our DFT code for the forces and phonopy 4.13 for the interpolation, with our own scripts for the force constants and sums", "known_error": "In our tests of r²SCAN, 11 of 136 crystals with a measured structure had an imaginary mode, and in 7 crystals whose lowest mode was at 20i to 73i cm⁻¹, VASP's lay within 9 cm⁻¹ of it."}, "notes": ["The force constants are from frozen waves at 8 distinct wavevectors, on a superlattice that is at least 12 Å across.", "The LO–TO splitting is from Born charges and ε∞ found by perturbation theory in our DFT code with r²SCAN.", "The zone's boundary is listed only where a wave doubles the cell.", "The dispersion's lines are in the reciprocal axes of the conventional cell, and run from Γ up to the wave that doubles the primitive cell. A point with * is interpolated, which is least sure for the lowest branches, and can make a real mode imaginary. At ζ = 0 the longitudinal modes have their shift for that direction.", "A negative frequency is an imaginary one.", "Wavevectors q are in the reciprocal axes of the conventional cell.", "The values leave out spin–orbit coupling.", "The remaining notes are on the crystal's structure and ground state.", "The gap in r²SCAN is typically 20 to 30% too narrow, by our tests."], "caution": "Some of these results are doubtful; see the notes after them.", "values": {"has_imaginary_modes": true, "most_imaginary_frequency_cm-1": -55, "most_imaginary_at": "q = (0, 1/2, 1)", "highest_frequency_cm-1": 719, "optical_frequencies_at_gamma_cm-1": [-54, -54, 196, 196, 273, 495, 552, 552, 679], "frequencies_at_zone_boundary_cm-1": {"q = (0, 1/2, 1)": [-55, -26, 178, 220, 252, 292, 422, 427, 486, 513, 591, 719], "q = (1/2, 0, 1/2)": [-50, 33, 178, 244, 257, 262, 419, 444, 489, 536, 578, 716], "q = (0, 0, 3/2)": [-26, -26, 101, 119, 119, 153, 153, 301, 553, 553, 618, 684]}, "dispersion_cm-1": {"(ζ, 0, 0)": {"ζ = 0": [-54, 0, 0, 0, 150, 196, 273, 495, 552, 552, 647, 679], "ζ = 3/8*": [-38, 75, 174, 230, 251, 253, 377, 413, 510, 557, 588, 709], "ζ = 3/4": [-20, 100, 161, 181, 216, 262, 312, 400, 523, 564, 617, 689], "ζ = 9/8*": [-33, 87, 116, 150, 171, 205, 259, 446, 492, 540, 655, 679], "ζ = 3/2": [-55, -26, 178, 220, 252, 292, 422, 427, 486, 513, 591, 719]}, "(ζ, ζ, 0)": {"ζ = 0": [-54, 0, 0, 0, 150, 196, 273, 495, 552, 552, 647, 679], "ζ = 1/6*": [48, 106, 172, 200, 218, 260, 367, 391, 519, 581, 602, 686], "ζ = 1/4": [28, 152, 201, 224, 245, 250, 419, 447, 502, 568, 573, 703], "ζ = 1/3*": [-44, 202, 205, 234, 236, 246, 459, 465, 468, 569, 571, 715], "ζ = 1/2": [-55, -26, 178, 220, 252, 292, 422, 427, 486, 513, 591, 719]}, "(0, 0, ζ)": {"ζ = 0": [-54, -54, 0, 0, 0, 196, 196, 317, 552, 552, 622, 679], "ζ = 3/8*": [-45, -45, 24, 24, 38, 193, 193, 315, 552, 552, 622, 680], "ζ = 3/4*": [-33, -33, 63, 63, 70, 183, 183, 309, 553, 553, 620, 682], "ζ = 9/8*": [-27, -27, 93, 99, 99, 166, 166, 304, 553, 553, 618, 683], "ζ = 3/2": [-26, -26, 101, 119, 119, 153, 153, 301, 553, 553, 618, 684]}}, "density_of_states": {"bin_width_cm-1": 40, "percent_of_modes": [3, 3, 5, 3, 9, 9, 13, 1, 1, 4, 7, 4, 6, 7, 8, 3, 1, 8], "percent_imaginary": 4.0}, "mean_frequency_cm-1": null, "zero_point_energy_meV_per_atom": null, "vibrational_entropy_J_per_K_mol_atoms": null, "isochoric_heat_capacity_J_per_K_mol_atoms": null}, "structure": {"cell": {"a": 3.121, "c": 16.905}, "sites": [["Na", "3a", 0, 0, 0], ["Ta", "3b", 0, 0, 0.5], ["N", "6c", 0, 0, 0.231]], "relaxed_in": "r²SCAN", "starting_structure": "a calculated one from the Materials Project"}, "ground_state": {"method": "r²SCAN", "program": "our DFT code", "energy_above_hull_meV_per_atom": 0, "magnetic_order": "none"}, "notes_on_the_results": {"notes": ["There are imaginary modes at 6 of the 8 wavevectors that were calculated. The lowest calculated mode is 55i cm⁻¹ at q = (0, 1/2, 1). It has 96% of its kinetic energy on Ta, and moves the atoms mostly perpendicular to c. Ta moves furthest. So the crystal would distort at 0 K, unless zero-point motion prevents it. Heat can make such a structure stable, which harmonic phonons can't show.", "The optical frequencies at Γ are without the shift of the longitudinal modes, which takes none above the highest.", "The sums over the modes don't count as values, since they need every mode to be real. With every imaginary mode, which is 4.0% of all, taken as a real one of the same size, the sums over the zone give a mean frequency of 346 cm⁻¹, a zero-point energy of 64.3 meV per atom, and at 298 K an entropy of 22.8 and a heat capacity of 19.2 J/(K·mol of atoms). The lowest gap in the spectrum runs from 656 to 675 cm⁻¹.", "The remaining notes are on the crystal's structure and ground state.", "Learned potentials relaxed some other structures of this formula and put them higher, and DFT didn't calculate them, so one may still be lower."]}, "run_times": {"this_property": ["Our DFT code, r²SCAN single point, 31 runs: from 6 s (4 atoms, 512 k-points) to 54 s (16 atoms, 128 k-points) on 4 vCPUs, summing to 11 min.", "Our DFT code, r²SCAN single point, 3 runs (16 atoms, 128 k-points): 8 to 15 s each on 16 vCPUs (AMD EPYC), summing to 37 s.", "Our DFT code, r²SCAN DFPT permittivity and Born charges with their ground state (4 atoms, 432 k-points, 1,372-point k-mesh for the density and further k-points of its own for the field's response): 30 s on 4 vCPUs (Intel Xeon).", "phonopy, phonon spectrum and thermal properties from given force constants (4 atoms): 2 s on 4 vCPUs (AMD EPYC).", "phonopy, phonon density of states from given force constants (4 atoms): 2 s on 4 vCPUs (AMD EPYC).", "phonopy, phonon dispersion from given force constants (4 atoms): 2 s on 4 vCPUs (AMD EPYC).", "Together these used 58 vCPU-minutes."]}}